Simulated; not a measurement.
{"formula": "NaEuAlH6", "space_group": "F-43m", "property": "Mössbauer parameters", "of": {"nucleus": "151Eu"}, "method": {"name": "r²SCAN", "program": "dft", "known_error": "In our tests its isomer shifts missed 26 measured ones by 1.3 mm/s on average, of a range of 14."}, "notes": ["The parameters are for atoms at rest. Velocities are for the γ ray of 21.54 keV.", "The isomer shift is against EuF₃, from the density at the nucleus by a straight line that is fitted to the measured shifts of 26 sites. It spreads the shifts of Eu(II) about half as widely again as they are measured. For Eu(III) it has held only in oxides and a fluoride. Beside Cl and Br, r²SCAN left that ion partly divalent, and its shift 4 mm/s too low.", "The remaining notes are on the crystal's structure and ground state.", "r²SCAN can make the volume of a compound of divalent Eu 5% too small.", "r²SCAN puts europium's filled 4f states too high, so the real gap may be much wider than r²SCAN's.", "r²SCAN can choose the wrong magnetic order, or give one to a crystal that really has none."], "caution": "The crystal's structure or ground state is in some doubt; see the notes after the results.", "values": {"sites": {"Eu": {"isomer_shift_mm_per_s": -13.4, "quadrupole_coupling_mm_per_s": 0}}}, "structure": {"cell": {"a": 7.289}, "sites": [["Na", "4a", 0, 0, 0], ["Eu", "4b", 0.5, 0.5, 0.5], ["Al", "4c", 0.25, 0.25, 0.25], ["H", "24g", 0.0125, 0.25, 0.25]], "relaxed_in": "r²SCAN", "starting_structure": "a calculated one, made by putting other elements into a structure from the Materials Project or the Crystallography Open Database and relaxing it with the learned potential PET-OMat"}, "ground_state": {"method": "r²SCAN", "program": "dft", "energy_above_hull_meV_per_atom": 10, "magnetic_order": "ferromagnetic"}, "notes_on_the_results": {"notes": ["No hyperfine field is given, since in our tests at Eu and Gd its contact part was 3 to 8 times the whole measured field.", "The remaining notes are on the crystal's structure and ground state.", "The gap depends on the magnetic order: on the k-points of the final runs in r²SCAN, an order with opposed spins at +7.3 meV per Eu has a gap about 0.3 eV wider than the given order's."]}, "run_times": {"this_property": ["r²SCAN single point with electric field gradients (9 atoms, 8×8×8 k-mesh, spin-polarised): 32 s on 4 vCPUs (Intel Xeon)."]}}